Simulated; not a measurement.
{"formula": "YRu2AlC", "space_group": "Cmcm", "property": "Bader charges", "method": {"name": "r²SCAN, with Bader's analysis of the density", "program": "our DFT code", "known_error": "In our tests on over 100 crystals, our DFT code's and VASP's mean charges of an element differed by 0.01 e in the median, and by about 0.3 e at most, in perchlorates, where our DFT code's match a calculation with all the electrons."}, "notes": ["A Bader charge is not an oxidation state: in a salt it's usually smaller, and in an alloy it also counts how the atoms share the space.", "Our own script averages the atoms' charges, and gives any maximum of the density on a bond between two like atoms of a non-metal or metalloid to those atoms.", "Electrons between the atoms, as in an electride, count as an atom's unless the density has a maximum there."], "structure": {"cell": {"a": 3.898, "b": 11.129, "c": 7.204}, "sites": [["Y", "4c", 0, 0.4517, 0.25], ["Ru", "8f", 0, 0.1624, 0.0554], ["Al", "4c", 0, 0.7281, 0.25], ["C", "4a", 0, 0, 0]], "relaxed_in": "r²SCAN", "starting_structure": "a calculated one from the Alexandria database"}, "values": {"mean_charges_e": {"Y": 1.84, "Ru": -1.19, "Al": 1.69, "C": -1.16}, "mean_basin_volumes_Å3": {"Y": 14.5, "Ru": 21.8, "Al": 7.1, "C": 12.8}}, "ground_state": {"method": "r²SCAN", "program": "our DFT code", "energy_above_hull_meV_per_atom": 36, "magnetic_order": "none"}, "run_times": {"this_property": ["Our DFT code, r²SCAN single point with Bader charges (10 atoms, 540 k-points): 46 s on 4 vCPUs (Intel Xeon)."]}}